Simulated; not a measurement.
{"formula": "MgRuAl4", "space_group": "Pmma", "property": "electric field gradients and quadrupole couplings", "method": {"name": "r²SCAN", "program": "dft", "known_error": "In our tests on 74 crystals, 83 quadrupole couplings of various elements lay typically 10% from the measured ones, and within 25% four times in five, though small ones can be far off."}, "notes": ["The gradients are for atoms at rest. Vzz is the tensor's principal value of largest size. A coupling is the size of eQVzz/h, for the isotope's tabulated quadrupole moment Q (Stone, IAEA, INDC(NDS)-0833, 2021). A site's number counts its element's sites in the structure's order."], "caution": "Some of these results are doubtful; see the notes after them.", "values": {"sites": {"Mg": {"Vzz_1e21_V_per_m2": -1.59, "asymmetry": 0.1, "isotope": "25Mg", "quadrupole_coupling_size_MHz": 7.66, "highest_NQR_line_MHz": 2.29}, "Ru": {"Vzz_1e21_V_per_m2": 4.23, "asymmetry": 0.13, "isotope": "101Ru", "quadrupole_coupling_size_MHz": 47.1, "highest_NQR_line_MHz": 14.1}, "Al1": {"Vzz_1e21_V_per_m2": -5.32, "asymmetry": 0.04, "Vzz_axis": "towards a neighbouring Ru", "isotope": "27Al", "quadrupole_coupling_size_MHz": 18.9, "highest_NQR_line_MHz": 5.66}, "Al2": {"Vzz_1e21_V_per_m2": -0.96, "asymmetry": 0.37, "Vzz_axis": "along c", "isotope": "27Al", "quadrupole_coupling_size_MHz": 3.39, "highest_NQR_line_MHz": 0.991}, "Al3": {"Vzz_1e21_V_per_m2": -1.66, "asymmetry": 0.04, "Vzz_axis": "at 39° to its shortest bond (to Ru)", "isotope": "27Al", "quadrupole_coupling_size_MHz": 5.88, "highest_NQR_line_MHz": 1.76}}}, "structure": {"cell": {"a": 8.551, "b": 3.156, "c": 7.252}, "sites": [["Mg", "2e", 0.25, 0, 0.4419], ["Ru", "2e", 0.25, 0, 0.8219], ["Al", "2a", 0, 0, 0], ["Al", "2f", 0.25, 0.5, 0.0991], ["Al", "4j", 0.0421, 0.5, 0.6854]], "relaxed_in": "r²SCAN", "starting_structure": "a guess, made by putting other elements into a known structure and scaling its cell"}, "ground_state": {"method": "r²SCAN", "program": "dft", "energy_above_hull_meV_per_atom": 56, "magnetic_order": "none"}, "notes_on_the_results": {"notes": ["By Löwdin's projections, Al1's p orbital along the axis of Vzz holds 0.82 electrons, and the two across it 0.62 each on average; Al2's p orbital along the axis of Vzz holds 0.89 electrons, and the two across it 0.73 each on average; Al3's p orbital along the axis of Vzz holds 0.88 electrons, and the two across it 0.78 each on average. These counts move charge from anions to cations, so they compare only between sites with like neighbours, and to about 0.03 electron. In our tests an imbalance of under 0.2 electron followed the gradient poorly.", "At Mg and Ru, a coarser mesh of k-points may change the gradient by up to a quarter, or by 0.04 × 10²¹ V/m² where it is small.", "The remaining notes are on the crystal's structure and ground state.", "The crystal's relaxation moved far from the starting structure."]}, "run_times": {"this_property": ["r²SCAN single point with electric field gradients (12 atoms, 960 k-points): 11 s on 16 vCPUs (Intel Xeon).", "r²SCAN single point with electric field gradients (12 atoms, 440 k-points): 10 s on 4 vCPUs (AMD EPYC).", "r²SCAN single point (12 atoms, 440 k-points): 13 s on 4 vCPUs (AMD EPYC).", "Together these used 4.5 vCPU-minutes."]}}